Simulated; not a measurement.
{"formula": "Ca2MgPtO6", "space_group": "C2/m", "property": "electric field gradients and quadrupole couplings", "method": {"name": "r²SCAN", "program": "dft", "known_error": "In our tests on 74 crystals, none a known magnet or with a U, 83 quadrupole couplings lay typically 10% from the measured ones, but small ones can be far off, and in four salts with nearly degenerate d orbitals Fe's Mössbauer splittings were mostly 1.6 to 3 times too large."}, "notes": ["The gradients are for atoms at rest. Vzz is the tensor's principal value of largest size. A coupling is the size of eQVzz/h, for the isotope's tabulated quadrupole moment Q (Stone, IAEA, INDC(NDS)-0833, 2021). A site's number counts its element's sites in the structure's order.", "Spin–orbit coupling is left out, which can move the gradients at and beside Pt. In our tests it moved some heavy elements' by next to nothing, and Bi's in Bi₂Se₃ by over half.", "The gradients are those of the magnetic state, whose order, uneven filling of the orbitals or slight distortion can give a site a gradient or an asymmetry that the structure's symmetry forbids. Where it makes a site's atoms differ, the largest is given. An NQR line leaves out the hyperfine field of that order, which would split it.", "The remaining notes are on the crystal's structure and ground state.", "Without a U, r²SCAN can turn an insulating oxide or halide with moments into a metal.", "The magnetic orders were compared without spin–orbit coupling, which is strong on Pt, and can change which is lowest.", "r²SCAN can give a metal moments that are too large, or that the real one lacks, and can choose the wrong order."], "caution": "Some of these results are doubtful; see the notes after them.", "values": {"sites": {"Ca": {"Vzz_1e21_V_per_m2": -2.56, "asymmetry": 0.42, "isotope": "43Ca", "quadrupole_coupling_size_MHz": 2.52, "highest_NQR_line_MHz": 0.531}, "Mg": {"Vzz_1e21_V_per_m2": -0.25, "asymmetry": 0.23, "Vzz_axis": "at 43° to its shortest bond (to O)", "isotope": "25Mg", "quadrupole_coupling_size_MHz": 1.21, "highest_NQR_line_MHz": 0.359}, "Pt": {"Vzz_1e21_V_per_m2": null}, "O1": {"Vzz_1e21_V_per_m2": 9.93, "asymmetry": 0.41, "isotope": "17O", "quadrupole_coupling_size_MHz": 6.14, "highest_NQR_line_MHz": 1.79}, "O2": {"Vzz_1e21_V_per_m2": 10.2, "asymmetry": 0.07, "isotope": "17O", "quadrupole_coupling_size_MHz": 6.3, "highest_NQR_line_MHz": 1.89}}}, "structure": {"cell": {"a": 9.417, "b": 5.463, "c": 5.516, "beta": 125.28}, "sites": [["Ca", "4i", 0.2494, 0, 0.7326], ["Mg", "2a", 0, 0, 0], ["Pt", "2d", 0, 0.5, 0.5], ["O", "4i", 0.258, 0, 0.1605], ["O", "8j", 0.0541, 0.2531, 0.3113]], "relaxed_in": "r²SCAN", "starting_structure": "a calculated one from the Alexandria database"}, "ground_state": {"method": "r²SCAN", "program": "dft", "energy_above_hull_meV_per_atom": 73, "magnetic_order": "ferromagnetic"}, "notes_on_the_results": {"notes": ["In 10²¹ V/m², Vzz comes out as +3.09 (asymmetry 0.99) at Pt. That isn't given as a value, since it's what is left of large parts that cancel, on which our codes have disagreed.", "At Ca, O1 and O2, a coarser mesh of k-points may change the gradient by up to a quarter, or by 0.04 × 10²¹ V/m² where it is small.", "Where the asymmetry is near 1, Vzz's sign and axis say little.", "The remaining notes are on the crystal's structure and ground state.", "The crystal's relaxation began in space group R-3 with 10 atoms in the primitive cell, and didn't keep that symmetry.", "By the formula's charges, its Pt has four 5d electrons, and in an octahedron spin–orbit coupling usually leaves such an ion with no moment (J = 0). So the real crystal may well have no moments on Pt, and no order of them. In our tests K₂OsBr₆ and Ba₂YIrO₆ kept their moments even with the coupling, though both are really non-magnetic (Warzanowski et al., doi:10.1103/PhysRevB.108.125120, 2023; and Hammerath et al., arXiv:1707.06027, 2017).", "Spin–orbit coupling takes the ground state's largest spin moment from 0.58 to 0.36 μB."]}, "run_times": {"this_property": ["r²SCAN single point with electric field gradients, 2 runs (20 atoms, spin-polarised): 46 s (405 k-points) and 79 s (768 k-points) on 16 vCPUs (AMD EPYC)."]}}